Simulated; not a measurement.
{"formula": "BaSi6", "space_group": "Cmcm", "property": "Bader charges", "method": {"name": "r²SCAN, with Bader's analysis of the density", "program": "our DFT code", "known_error": "In our tests on over 100 crystals, our DFT code's and VASP's mean charges of an element differed by 0.01 e in the median, and by about 0.3 e at most, in perchlorates, where our DFT code's match a calculation with all the electrons."}, "notes": ["Sites are numbered by element in the order of the structure's list, and are given only where an element's atoms differ by 0.05 e or more.", "A Bader charge is not an oxidation state: in a salt it's usually smaller, and in an alloy it also counts how the atoms share the space.", "Our own script averages the atoms' charges, and gives any maximum of the density on a bond between two like atoms of a non-metal or metalloid to those atoms.", "Electrons between the atoms, as in an electride, count as an atom's unless the density has a maximum there.", "The remaining notes are on the crystal's structure and ground state.", "The measured crystal that matches it was made under high pressure, and may be only metastable at normal pressure."], "structure": {"cell": {"a": 4.448, "b": 10.472, "c": 12.054}, "sites": [["Ba", "4c", 0, 0.2214, 0.25], ["Si", "8f", 0, 0.0615, 0.6482], ["Si", "8f", 0, 0.2538, 0.538], ["Si", "8f", 0, 0.4771, 0.5971]], "relaxed_in": "r²SCAN", "starting_structure": "a measured one from the Crystallography Open Database"}, "values": {"mean_charges_e": {"Ba": 1.23, "Si": -0.2}, "charges_of_unlike_sites_e": {"Si1": -0.27, "Si2": -0.17, "Si3": -0.18}, "mean_basin_volumes_Å3": {"Ba": 24.2, "Si": 19.4}}, "ground_state": {"method": "r²SCAN", "program": "our DFT code", "energy_above_hull_meV_per_atom": 104, "magnetic_order": "none"}, "run_times": {"this_property": ["Our DFT code, r²SCAN single point with Bader charges (14 atoms, 300 k-points): 8 s on 16 vCPUs (AMD EPYC)."]}}